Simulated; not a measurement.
{"formula": "Bi3In3S8", "space_group": "R-3m", "property": "Seebeck coefficient against doping and temperature", "of": {"carriers": "holes"}, "method": {"name": "Boltzmann equation at a constant relaxation time, on r²SCAN's bands with spin–orbit coupling and without rVV10", "program": "The DFT code and BoltzTraP2 26.3.1", "known_error": "In our tests on six undoped semimetals at 300 K, it had the wrong sign in four, and missed the measured coefficients by 9 to 177 μV/K. In later tests with the DFT code on ScAs and WSi₂, whose bands overlap by over 1 eV, it had the right signs, and missed their small coefficients by up to 7 μV/K. Our only test on a doped crystal whose bands overlap by over 0.1 eV in r²SCAN was Cu₃SbSe₄, which is really a semiconductor, and there it missed measured coefficients by up to 340 μV/K."}, "notes": ["Each mass is that of one parabolic band with as many holes and the same conductivity or Seebeck coefficient. Those are of the holes alone, and count the undoped crystal's own among them. The Seebeck mass is null where no such band was found.", "The values without an axis are for grains of all orientations side by side.", "While one sign of carrier conducts, the coefficient depends on how the relaxation time changes with energy, and not on its length. The second set of values has scattering in proportion to the density of states, which in doped crystals missed measurements by more, nearly always falling short, and sometimes had the wrong sign. Among undoped semimetals it had the measured sign in CoSi, NbP, NbAs, TaAs and ScAs, but on r²SCAN's bands not in Fe₂VAl.", "Doping only moves the Fermi level in the static crystal's bands, which is crude at 10²¹ per cm³. Phonon drag and polarons are left out, and whether the crystal can be so doped or so heated isn't calculated."], "caution": "Some of these results are doubtful; see the notes after them.", "values": {"net_doping_per_cm3": [1e+18, 1e+19, 1e+20, 1e+21], "seebeck_coefficient_microvolt_per_K": {"300 K": [-3, -3, -3, -4], "600 K": [-4, -5, -5, -8], "900 K": [-6, -6, -6, -12]}, "seebeck_coefficient_with_scattering_by_density_of_states_microvolt_per_K": {"300 K": [18, 18, 19, 11], "600 K": [29, 29, 29, 23], "900 K": [36, 35, 35, 28]}, "seebeck_coefficient_by_axis_microvolt_per_K": {"a": {"300 K": [-3, -3, -3, -3], "600 K": [-5, -5, -5, -7], "900 K": [-6, -6, -7, -11]}, "c": {"300 K": [-1, -1, -1, -6], "600 K": [-3, -3, -4, -10], "900 K": [-5, -5, -5, -14]}}, "conductivity_over_relaxation_time_1e18_per_ohm_m_s": {"300 K": [160, 160, 160, 150], "600 K": [160, 160, 160, 150], "900 K": [150, 150, 150, 150]}, "conductivity_over_relaxation_time_by_axis_1e18_per_ohm_m_s": {"a": {"300 K": [180, 180, 180, 180], "600 K": [180, 180, 180, 170], "900 K": [180, 180, 180, 170]}, "c": {"300 K": [110, 110, 110, 100], "600 K": [100, 100, 100, 100], "900 K": [100, 100, 100, 97]}}, "undoped_seebeck_coefficient_microvolt_per_K": {"300 K": -3, "600 K": -4, "900 K": -6}, "undoped_seebeck_coefficient_with_scattering_by_density_of_states_microvolt_per_K": {"300 K": 18, "600 K": 29, "900 K": 36}, "undoped_seebeck_coefficient_by_axis_microvolt_per_K": {"a": {"300 K": -3, "600 K": -5, "900 K": -6}, "c": {"300 K": -1, "600 K": -3, "900 K": -5}}, "undoped_conductivity_over_relaxation_time_1e18_per_ohm_m_s": {"300 K": 160, "600 K": 160, "900 K": 150}, "undoped_conductivity_over_relaxation_time_by_axis_1e18_per_ohm_m_s": {"a": {"300 K": 180, "600 K": 180, "900 K": 180}, "c": {"300 K": 110, "600 K": 100, "900 K": 100}}, "undoped_carriers_of_each_sign_per_cm3": {"300 K": 2.2e+21, "600 K": 2.2e+21, "900 K": 2.3e+21}, "fermi_level_below_the_valence_band_top_eV": {"300 K": [0.43, 0.43, 0.44, 0.52], "600 K": [0.44, 0.44, 0.45, 0.53], "900 K": [0.45, 0.45, 0.46, 0.54]}, "conductivity_mass_in_electron_masses": {"300 K": [0.77, 0.77, 0.78, 0.87], "600 K": [0.79, 0.79, 0.8, 0.9], "900 K": [0.83, 0.83, 0.83, 0.94]}, "seebeck_mass_in_electron_masses": {"300 K": [0.32, 0.31, 0.3, null], "600 K": [0.31, 0.31, 0.29, null], "900 K": [0.3, 0.3, 0.28, null]}, "overlap_of_these_bands_eV": 1.75}, "structure": {"cell": {"a": 8.145, "c": 19.346}, "sites": [["Bi", "9d", 0.5, 0, 0.5], ["In", "3a", 0, 0, 0], ["In", "6c", 0, 0, 0.3817], ["S", "6c", 0, 0, 0.2487], ["S", "18h", 0.1568, 0.8432, 0.0806]], "relaxed_in": "r²SCAN+rVV10", "starting_structure": "a calculated one from the Alexandria database"}, "ground_state": {"method": "r²SCAN+rVV10", "program": "dft", "energy_above_hull_meV_per_atom": 125, "magnetic_order": "none"}, "notes_on_the_results": {"notes": ["The undoped crystal's own electrons and holes change the coefficient by 10 μV/K or more up to 10²¹ per cm³ at 300 K, up to 10²¹ at 600 K and up to 10²¹ at 900 K, and the second set's often at heavier doping and lower temperature too. Those values, of which some even have their sign reversed, hang on the overlap, and on giving electrons and holes the same relaxation time. r²SCAN can close a real gap. HSE06 gives these bands no gap.", "The bands have an overlap of 1.75 eV, against an overlap of 1.93 eV without spin–orbit coupling. A narrow gap or an overlap can change much with the method, and these results with it.", "Within 0.3 eV of their top, the valence bands have maxima at a point near k = (0.22, 0.45, 0.77) (6 valleys). Here k is in the reciprocal axes of the conventional cell. Valleys with a barrier of under 15 meV between them count as one.", "BoltzTraP2 interpolated the bands from 421 k-points that symmetry leaves distinct, and misses further points in and around the overlap by about 1 meV.", "If the real crystal has a gap, even HSE06 may leave it too narrow or closed, since the structure was relaxed without one, which can move the bonds that set it.", "The undoped values hang on the overlap, and the coefficient above all on the assumption that electrons and holes have the same relaxation time. At 300, 600 and 900 K the two sets disagree even in its sign, so the bands alone don't settle it.", "No doping that was calculated gives the coefficient the carriers' own sign, so they have no power factor.", "The remaining notes are on the crystal's structure and ground state.", "Spin–orbit coupling takes the ground state's density of states at the Fermi level from 0.22 to 0.32 per eV per atom."]}, "run_times": {"this_property": ["r²SCAN single point (14 atoms, 3×3×3 k-mesh): 6 s on 4 vCPUs (AMD EPYC).", "r²SCAN single point (14 atoms, 7×7×7 k-mesh): 6 s on 16 vCPUs (AMD EPYC).", "r²SCAN single point with band energies (14 atoms, 5×5×5 k-mesh, bands at 91 k-points): 11 s on 16 vCPUs (AMD EPYC).", "r²SCAN+SOC single point with band energies, 4 runs (14 atoms, 175 k-points): from 25 s (bands at 19 k-points) to 1.8 min (bands at 253 k-points) on 16 vCPUs (AMD EPYC), summing to 4.0 min.", "BoltzTraP2, band interpolation and Boltzmann transport (14 atoms, 11 bands, 421 irreducible k-points): 10 s on 4 vCPUs (AMD EPYC).", "BoltzTraP2, band interpolation and search for valleys (14 atoms, 11 bands, 421 irreducible k-points): 6 s on 4 vCPUs (AMD EPYC).", "Together these used 71 vCPU-minutes."]}}